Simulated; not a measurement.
{"formula": "LaAl3(BO3)4", "space_group": "R32", "property": "refractive index and optical absorption", "method": {"name": "r²SCAN by independent particles, moved to HSE06's gap, without excitons, local fields, phonons or spin–orbit coupling", "program": "dft", "known_error": "In our tests on 54 crystals with direct gaps over 1.2 eV, it missed the refractive index measured below the gap by 3% on average, while Abbe numbers were about a quarter too high, and absorption near the edge was often only half the measured."}, "notes": ["r²SCAN misplaces the f levels of La, so the transitions from or to them are unreliable.", "The onsets share the error of HSE06's gap. In our tests on 19 crystals other than halides to which it gave over 6 eV, HSE06 missed the measured gap, mostly an edge of absorption, by 0.65 eV on average, and was usually too narrow.", "The remaining notes are on the crystal's structure and ground state.", "The gap in r²SCAN is typically 20 to 30% too narrow, by our tests."], "values": {"refractive_index_at_long_wavelengths": 1.72, "electronic_permittivity": 2.94, "refractive_index_at_589_nm": 1.73, "refractive_index_at_589_nm_by_polarisation": {"across c": 1.75, "along c": 1.69}, "birefringence_at_long_wavelengths": 0.057, "birefringence_at_589_nm": 0.059, "abbe_number": 82, "onset_of_direct_absorption_at_1_per_μm_eV": 7.44, "onset_above_band_gap_eV": 0.34, "onset_of_direct_absorption_at_10_per_μm_eV": 8.02, "direct_absorption_at_589_nm_per_μm": 0, "efficiency_of_an_ideal_solar_cell_0.5_μm_thick_by_direct_absorption_percent": 0.0}, "structure": {"cell": {"a": 9.366, "c": 7.357}, "sites": [["La", "3a", 0, 0, 0], ["Al", "9d", 0.5567, 0, 0], ["B", "3b", 0, 0, 0.5], ["B", "9e", 0.4402, 0, 0.5], ["O", "9e", 0.589, 0, 0.5], ["O", "9e", 0.8514, 0, 0.5], ["O", "18f", 0.0345, 0.2225, 0.195]], "relaxed_in": "r²SCAN", "starting_structure": "a calculated one from the Alexandria database"}, "ground_state": {"method": "r²SCAN", "program": "dft", "energy_above_hull_meV_per_atom": 0, "magnetic_order": "none"}, "notes_on_the_results": {"notes": ["Every transition is moved up by 1.77 eV, which makes the least direct gap 7.26 eV, as in HSE06. The band gap in HSE06 is 7.10 eV, and without phonons nothing is absorbed between the two.", "The transition across r²SCAN's least direct gap, at Γ, is forbidden or nearly so: its Kane energy 2|p|²/m is under 0.01 eV. The first transition at that point whose mean Kane energy is 1 eV or more lies 1.82 eV higher.", "The polarisations' onsets lie close together: their spread, from where one reaches 1 per μm to where all do, is 0.01 eV.", "Up to 14 eV, the mean ε₂, smoothed, has peaks of 2.5 at 10.0 eV and 3.8 at 11.1 eV."]}, "run_times": {"this_property": ["HSE06 single point with band energies (20 atoms, 28 k-points, bands at 5 k-points): 19 s on 16 vCPUs (AMD EPYC).", "r²SCAN single point with independent-particle optics, 2 runs (20 atoms, 100 k-points): 14 s (1 k-point for the optics, 45 empty bands) and 2.4 min (60 empty bands) on 4 vCPUs (AMD EPYC).", "Together these used 16 vCPU-minutes."]}}